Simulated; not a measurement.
{"formula": "FeV2S4", "space_group": "C2/m", "property": "electric field gradients and quadrupole couplings", "method": {"name": "r²SCAN", "program": "dft", "known_error": "In our tests on 74 crystals, none a known magnet or with a U, 83 quadrupole couplings lay typically 10% from the measured ones, but small ones can be far off, and in four salts with nearly degenerate d orbitals Fe's Mössbauer splittings were mostly 1.6 to 3 times too large."}, "notes": ["The gradients are for atoms at rest. Vzz is the tensor's principal value of largest size. A coupling is the size of eQVzz/h, for the isotope's tabulated quadrupole moment Q (Stone, IAEA, INDC(NDS)-0833, 2021). A site's number counts its element's sites in the structure's order.", "The gradients are those of the magnetic state, whose order, uneven filling of the orbitals or slight distortion can give a site a gradient or an asymmetry that the structure's symmetry forbids. Where it makes a site's atoms differ, the largest is given. An NQR line leaves out the hyperfine field of that order, which would split it.", "The remaining notes are on the crystal's structure and ground state.", "r²SCAN can give a metal moments that are too large, or that the real one lacks, and can choose the wrong order."], "caution": "Some of these results are doubtful; see the notes after them.", "structure": {"cell": {"a": 12.507, "b": 3.468, "c": 6.036, "beta": 117.24}, "sites": [["Fe", "2a", 0, 0, 0], ["V", "4i", 0.2561, 0, 0.2886], ["S", "4i", 0.1172, 0, 0.4513], ["S", "4i", 0.365, 0, 0.0255]], "relaxed_in": "r²SCAN", "starting_structure": "a calculated one from the Materials Project"}, "values": {"sites": {"Fe": {"Vzz_1e21_V_per_m2": 6.17, "asymmetry": 0.94}, "V": {"Vzz_1e21_V_per_m2": -2.11, "asymmetry": 0.53, "Vzz_axis": "at 75° to its shortest bond (to S)", "isotope": "51V", "quadrupole_coupling_size_MHz": 2.65, "highest_NQR_line_MHz": 0.552}, "S1": {"Vzz_1e21_V_per_m2": 3.03, "asymmetry": 0.59, "isotope": "33S", "quadrupole_coupling_size_MHz": 5.08, "highest_NQR_line_MHz": 2.68}, "S2": {"Vzz_1e21_V_per_m2": -3.02, "asymmetry": 0.23, "isotope": "33S", "quadrupole_coupling_size_MHz": 5.06, "highest_NQR_line_MHz": 2.55}}}, "ground_state": {"method": "r²SCAN", "program": "dft", "energy_above_hull_meV_per_atom": 25, "magnetic_order": "antiferromagnetic"}, "notes_on_the_results": {"notes": ["By Löwdin's projections, V's d orbitals hold 3.75 electrons, and dxy + dx²−y² − (dxz + dyz)/2 − dz² is −0.20, with z along the axis of Vzz. These counts move charge from anions to cations, so they compare only between sites with like neighbours, and to about 0.03 electron. A positive imbalance makes Vzz more positive, but uneven p orbitals, which aren't counted, often outweigh it.", "At Fe, S1 and S2, a coarser mesh of k-points may change the gradient by up to a quarter, or by 0.04 × 10²¹ V/m² where it is small.", "Where the asymmetry is near 1, Vzz's sign and axis say little.", "The remaining notes are on the crystal's structure and ground state.", "In its magnetic order, a distortion strains the crystal by up to 1.1% and shifts atoms by up to 0.04 Å, which is averaged out in the structure that is given.", "The ground state's bands, in r²SCAN, touch or overlap only slightly, and that functional can close a real gap."]}, "run_times": {"this_property": ["r²SCAN single point with electric field gradients, 2 runs (14 atoms, spin-polarised): 42 s (392 k-points) and 54 s (810 k-points) on 16 vCPUs (AMD EPYC).", "r²SCAN single point (14 atoms, 392 k-points, spin-polarised): 55 s on 16 vCPUs (AMD EPYC).", "Together these used 40 vCPU-minutes."]}}